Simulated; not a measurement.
{"formula": "C", "space_group": "P6_3/mmc", "property": "relaxed structure and ground state", "method": {"name": "vdW-DF2", "program": "VASP 6.6.1", "in_general": "The crystal is relaxed with density functional theory in VASP, a plane-wave PAW code, using vdW-DF2, a nonlocal van der Waals functional, with spin. DFT starts from a learned potential's guess (PET-MAD or PET-OMat) where that lies near the starting structure, and from the starting structure too where the guess goes far. A few collinear magnetic orders are tried wherever a moment survives, and the relaxation keeps the starting symmetry unless such an order lowers it. All this is at 0 K, for perfectly ordered crystals, without zero-point energy, spin–orbit coupling or a Hubbard U. VASP gives the energies, forces and stresses, and our own optimiser moves the atoms and the cell, with the stress corrected for the finite cutoff."}, "values": {"volume_Å3_per_atom": 9.35, "density_g_per_cm3": 2.13, "formation_energy_eV_per_atom": 0.0, "band_gap_eV": 0.0, "magnetic_order": "none"}, "structure": {"cell": {"a": 2.475, "c": 7.046}, "sites": [["C", "2b", 0, 0, 0.25], ["C", "2c", "1/3", "2/3", 0.25]], "relaxed_in": "vdW-DF2", "starting_structure": "a measured one from the Crystallography Open Database", "before_relaxation": {"space_group": "P6_3/mmc", "cell": {"a": 2.464, "c": 6.711}, "sites": [["C", "2b", 0, 0, 0.25], ["C", "2c", "1/3", "2/3", 0.25]]}}, "measured": ["Measured at an unlisted temperature: a = 2.464 Å and c = 6.711 Å (Trucano and Chen, Nature, 1975; COD 9011577). The relaxed volume is 5.9% larger."], "notes_on_the_results": {"notes": ["Relaxed C: space group P6_3/mmc, 4 atoms in the primitive cell, 9.35 Å³ per atom, 2.13 g/cm³", "Neighbours: C1 has 3 C at 1.43 Å. C2 has 3 C at 1.43 Å.", "The strongest bonds, judged by their lengths, form layers, and the shortest contact between those is C–C at 3.52 Å.", "DFT ends in this structure both from the starting structure and from a learned potential's guess.", "Formation energy: 0.000 eV per atom, from graphite (space group P6_3/mmc).", "Magnetism: no moments survive from a start with parallel spins.", "Band gap (vdW-DF2): none, or under 0.05 eV, as the valence and conduction bands touch or nearly do. The density of states at the Fermi level, averaged over about 0.1 eV, is under 0.02 per eV per atom."]}, "run_times": {"this_calculation": ["VASP, vdW-DF2 single point, 2 runs (4 atoms, spin-polarised, light settings): 9 s (192 k-points) and 11 s (147 k-points) on 16 vCPUs (AMD EPYC).", "The learned potential PET-OMat, finite-difference Hessian to precondition DFT's relaxation, 5 runs (4 atoms): 8 to 12 s each on 4 vCPUs (AMD EPYC), summing to 51 s.", "VASP, vdW-DF2 relaxation, 5 runs (4 atoms): from 17 s (192 k-points, 3 steps) to 85 s (3,528 k-points, 3 steps) on 16 vCPUs, summing to 3.4 min.", "VASP, vdW-DF2 single point with band energies (4 atoms, 1,536 k-points, bands at 1,026 k-points): 55 s on 16 vCPUs (AMD EPYC).", "Together these used 78 vCPU-minutes."]}}